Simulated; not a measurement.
{"formula": "BaPtAuIn", "space_group": "R3m", "property": "Mössbauer parameters", "of": {"nucleus": "197Au"}, "method": {"name": "r²SCAN", "program": "dft", "known_error": "Those of linear gold(I) were 11 to 38% too small, and those of square-planar gold(III) up to 1.9 mm/s off, most of all where the measured one is near zero."}, "notes": ["Spin–orbit coupling is left out, which can move the gradients at and beside Pt, Au and In. In our tests it moved some heavy elements' by next to nothing, and Bi's in Bi₂Se₃ by over half.", "The line was fitted to shifts from −1.47 to +2.45 mm/s, so one outside that range may be further off."], "structure": {"cell": {"a": 4.706, "c": 16.715}, "sites": [["Ba", "3a", 0, 0, 0], ["Pt", "3a", 0, 0, 0.1977], ["Au", "3a", 0, 0, 0.798], ["In", "3a", 0, 0, 0.513]], "relaxed_in": "r²SCAN", "starting_structure": "a calculated one from the Alexandria database"}, "values": {"sites": {"Au": {"isomer_shift_mm_per_s": null, "quadrupole_splitting_mm_per_s": 2.81, "Vzz_1e21_V_per_m2": 26.5, "asymmetry": 0, "Vzz_axis": "along c"}}}, "ground_state": {"method": "r²SCAN", "program": "dft", "energy_above_hull_meV_per_atom": 76, "magnetic_order": "none"}, "notes_on_the_results": {"notes": ["The parameters are for atoms at rest. Velocities are for the γ ray of 77.3 keV. The splitting has the sign of eQVzz, for the ground level's tabulated quadrupole moment Q of +547 mb (Stone, IAEA, INDC(NDS)-0833, 2021).", "At Au the isomer shift comes out as +4.03 mm/s.", "By Löwdin's projections in the DFT code, Au's d orbitals hold 9.68 electrons, and dxy + dx²−y² − (dxz + dyz)/2 − dz² is −0.04, with z along the axis of Vzz. These counts move charge from anions to cations, so they compare only between sites with like neighbours, and to about 0.03 electron. A positive imbalance makes Vzz more positive, but uneven p orbitals, which aren't counted, often outweigh it.", "The isomer shift is against a source in Pt, from the density at the nucleus by a straight line that is fitted to the measured shifts of 12 sites. It misses those by nearly a fifth of their range, so the shift isn't given as a value."]}, "run_times": {"this_property": ["r²SCAN single point with electric field gradients (4 atoms, 12,348 k-points): 1.9 min on 4 vCPUs (Intel Xeon).", "r²SCAN single point with electric field gradients on a coarser k-mesh as a check (4 atoms, 4,500 k-points): 45 s on 4 vCPUs (Intel Xeon).", "r²SCAN single point (4 atoms, 1,960 k-points): 45 s on 4 vCPUs (Intel Xeon).", "Together these used 14 vCPU-minutes."]}}